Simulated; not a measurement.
{"material": "amorphous Ti₀.₉Y₀.₁O₁.₉₅ on 4H-SiC", "family": "amorphous insulators on GaN and silicon carbide", "design": {"channel": "4H-SiC", "host": "Ti", "guest": "Y", "share": 0.1, "nitrogen": 0}, "what": "band alignment of amorphous Ti₀.₉Y₀.₁O₁.₉₅ on 4H-SiC(0001)", "method": "The line-up is the mean of 10 stacks in r²SCAN, and the insulator's edges are the median of 6 vibrating cells in dielectric-dependent PBE0. All were quenched with the learned potential PET-MAD. The channel's edges are HSE06's, with spin–orbit coupling. The code is our DFT code, but for the channel's lattice and spin–orbit shift and the permittivity, which are VASP's. The interfaces are abrupt, with no interlayer. A stack has a gap if r²SCAN gives it over 0.3 eV at its one k-point. The others are averaged in, and the barriers are unsound if they are the majority. VASP is version 6.6.1, in our patched build r9 for the channel, and our patched build r10 for the permittivity. Stacks and cells of the glass are tested by their structures, with limits of our own, and those that fail are left out of the means. A stack fails if no chain of bonds leads through its insulator, if it holds a molecule of N₂, or if it partly crystallised. A cell of the glass fails for either of the last two reasons, and also counts as partly crystallised if neighbouring cations' bond-order vectors q₆ overlap by over 0.5 on average. One with a bond between two anions is also run in r²SCAN on 2×2×2 k-points, and fails unless it has a gap of at least 0.5 eV there. Any that fail several tests are counted under only one. The method's own check against measurements was made without these tests. In 4 of the 6 cells of the glass that count, the conduction edge passes over a different number of empty levels in the snapshot than at rest, so its shift with the vibrations is partly a change of level. PET-MAD gives forces in two ways, as the gradient of its energy and by a quicker direct prediction, which needn't agree with it. The glass alone was quenched with the gradient. The stacks, and the glasses in the method's own check against measurements, were quenched with the direct forces. On average, the middles of the stacks' films are 91% as dense as the glass. The optical permittivity is from r²SCAN in VASP.", "check_against_measurements": {"summary": "Barriers for holes were compared with 18 photoemission values from three groups, mostly of simple oxides on GaN. A change of insulator within one group's values was 0.63 eV off, against 1.03 eV for predicting no change, but among the metal oxides alone it was hardly better than predicting no change. Barriers for electrons failed the same check (1.6 eV off, no better than no change), and oxynitrides, the interface's own dipole and the other properties are unchecked.", "properties": {"barrier for holes": {"bar": "missed, with an error in a change of 0.63 eV, where 0.5 was allowed and predicting no change gives 1.03", "least_change_taken_as_resolved": "0.65 eV"}}, "failed": {"barrier for electrons": "an error in a change of 1.63 eV, against a bar of 0.50 and 1.60 for predicting no change"}}, "known_limit": "Against 12 measured cases on GaN and SiC, ten of this method's conduction edges were within about 0.8 eV, as often high as low. MgO's was about 3 eV too low, and that of an oxide of Al and Ti 1.5 eV too high. So a change in the barrier for electrons between insulators was no better than predicting none.", "caveats": ["By our own rule, a cell is partly crystallised if its cations' strongest Bragg peak is over half a perfect crystal's. Glassy ones have 0.15 to 0.4 of it, and some lie between.", "The hybrid's gaps of these glasses can miss those of real films by about 2 eV either way. Silica's is 9.9 eV against a measured 8.9 (Afanas'ev and Stesmans, 2000), and MgO's barriers on GaN are 2.3 eV for holes and 0.1 for electrons, against a measured 1.2 and 2.8 (Supardan and colleagues, 2019)."], "percent_of_stacks_with_a_gap": 100.0, "channel_gap_ev": 3.137, "values": {"electron_barrier_ev": -0.343, "hole_barrier_ev": 2.108, "insulator_gap_ev": 4.902, "density_g_cm3": 3.487, "optical_permittivity": 4.427}, "standard_errors_of_sampling": {"electron_barrier_ev": 0.068, "hole_barrier_ev": 0.068, "insulator_gap_ev": 0.052, "density_g_cm3": 0.032, "optical_permittivity": 0.047}, "tests_of_the_structures": {"stacks": {"calculated": 10, "passed": 10}, "cells_of_the_glass": {"calculated": 6, "passed": 6}}, "definitions": "The barrier for holes is the channel's valence edge less the insulator's, and that for electrons is the insulator's conduction edge less the channel's. By our own rule, the glass's valence edge passes over one filled level for every 20 anions, which in oxides usually puts it 0.2 to 0.7 eV under the highest, and with nitrogen can put it further. Its conduction edge passes over up to as many empty levels that are spread over fewer than ten atoms.", "run_times": ["r²SCAN and HSE06 on the channel's crystal in our DFT code (8 atoms): 8 s on 16 vCPUs (Intel Xeon).", "melt and quench of the insulator on the channel with PET-MAD, 10 runs (286 atoms): 835 to 1,881 s each on 16 vCPUs (AMD EPYC, Intel Xeon).", "r²SCAN relaxation of the stack in our DFT code, 10 runs (382 atoms): 216 to 406 s each on 16 vCPUs (AMD EPYC, Intel Xeon).", "melt, quench and vibrations of the glass with PET-MAD, on its energy's gradient, 6 runs (106 atoms): 2,043 to 2,252 s each on 4 vCPUs (Intel Xeon).", "r²SCAN relaxation of the glass in our DFT code, 6 runs (106 atoms): 168 to 491 s each on 16 vCPUs (AMD EPYC, Intel Xeon).", "levels of the glass in our DFT code, once with HSE06 and twice with dielectric-dependent PBE0, 6 runs (106 atoms): 276 to 435 s each on 16 vCPUs (AMD EPYC)."]}